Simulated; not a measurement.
{"formula": "NbPt9Ga2", "space_group": "P4/mmm", "property": "Bader charges", "method": {"name": "r²SCAN, with Bader's analysis of the density", "program": "our DFT code", "known_error": "In our tests on over 100 crystals, our DFT code's and VASP's mean charges of an element differed by 0.01 e in the median, and by about 0.3 e at most, in perchlorates, where our DFT code's match a calculation with all the electrons."}, "notes": ["Sites are numbered by element in the order of the structure's list, and are given only where an element's atoms differ by 0.05 e or more.", "A Bader charge is not an oxidation state: in a salt it's usually smaller, and in an alloy it also counts how the atoms share the space.", "Our own script averages the atoms' charges, and gives any maximum of the density on a bond between two like atoms of a non-metal or metalloid to those atoms.", "Electrons between the atoms, as in an electride, count as an atom's unless the density has a maximum there.", "The values leave out spin–orbit coupling."], "values": {"mean_charges_e": {"Nb": 1.77, "Pt": -0.41, "Ga": 0.96}, "charges_of_unlike_sites_e": {"Pt1": -0.51, "Pt2": -0.37, "Pt3": -0.36, "Pt4": -0.43}, "mean_basin_volumes_Å3": {"Nb": 11.2, "Pt": 16.7, "Ga": 10.6}}, "structure": {"cell": {"a": 3.94, "c": 11.756}, "sites": [["Nb", "1a", 0, 0, 0], ["Pt", "1c", 0.5, 0.5, 0], ["Pt", "2e", 0, 0.5, 0.5], ["Pt", "2h", 0.5, 0.5, 0.3325], ["Pt", "4i", 0, 0.5, 0.165], ["Ga", "2g", 0, 0, 0.3419]], "relaxed_in": "r²SCAN", "starting_structure": "a calculated one from the Alexandria database"}, "ground_state": {"method": "r²SCAN", "program": "our DFT code", "energy_above_hull_meV_per_atom": 0, "magnetic_order": "none"}, "run_times": {"this_property": ["Our DFT code, r²SCAN single point with Bader charges (12 atoms, 486 k-points): 42 s on 4 vCPUs (AMD EPYC)."]}}